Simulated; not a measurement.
{"formula": "RbCu2UBr8", "space_group": "P-1", "property": "magnetic ground state among collinear orders", "method": {"name": "r²SCAN+U (U = 1 eV on uranium)", "program": "dft", "known_error": "On oxides and halides of Ce and uranium we have tested it on only two measured magnets, which are too few to give its error."}, "notes": ["The moments are spins alone, and a site's is that within a sphere whose radius is about 0.4 of its atom's shortest bond.", "A label such as Br2 counts that element's sites, in the structure's order.", "The values with spin–orbit coupling rest on a further run, with no atom moved and the spins started along c. All the others leave it out. A small change in an actinide's spin doesn't show that the coupling matters little.", "The polarisation is averaged over about 0.1 eV.", "r²SCAN binds monovalent Cu in halides too weakly against divalent Cu and the metal, by 0.3 to 0.5 eV for each Cu atom in our tests against measurement. So it makes the real CuCl, CuBr and CuI unstable, and halides with less Cu too stable.", "The moments on uranium are the spins alone, without the orbital moment, which opposes the spin and is usually as large or larger. The real moments on uranium, and their order, may be quite different, or they may vanish."], "caution": "Some of these results are doubtful; see the notes after them.", "values": {"magnetic_order": "ferrimagnetic", "kind_of_order_is_decided_in_this_method": false, "net_moment_μB_per_formula_unit": 1.0, "magnetisation_T": 0.028, "site_moments_μB": {"Cu": -0.28, "U": 1.95, "Br2": -0.03, "Br4": -0.09, "Br3": -0.04, "Br1": -0.04}, "spin_polarisation_at_fermi_level_percent": 100, "whole_band_gap_of_the_insulating_spin_eV": 2.32, "with_spin_orbit": {"sizes_of_spin_moments_μB": {"Cu": 0.28, "U": 1.82}, "net_spin_moment_μB_per_formula_unit": 0.91}, "without_it_on_the_same_k_points": {"sizes_of_spin_moments_μB": {"Cu": 0.28, "U": 1.95}, "net_spin_moment_μB_per_formula_unit": 1.0}, "list_of_orders_from_another_structure_or_filling": [{"order": "parallel spins on U with Cu opposed", "energy_meV_per_magnetic_atom": 0}, {"order": "spins opposed in half of the U–U pairs at 6.62 Å and all at 10.06 Å", "energy_meV_per_magnetic_atom": 4.2}, {"order": "spins opposed in none of the U–U pairs at 6.62 Å and all at 10.06 Å", "energy_meV_per_magnetic_atom": 4.2}, {"order": "spins opposed in half of the U–U pairs at 6.62 Å and none at 10.06 Å", "energy_meV_per_magnetic_atom": 7.5}, {"order": "spins opposed in all of the U–U pairs at 6.62 Å and none at 10.06 Å", "energy_meV_per_magnetic_atom": 14.1}]}, "structure": {"cell": {"a": 6.64, "b": 6.647, "c": 10.123, "alpha": 86.29, "beta": 82.85, "gamma": 71.33}, "sites": [["Rb", "1a", 0, 0, 0], ["Cu", "2i", 0.3403, 0.3671, 0.2767], ["U", "1b", 0, 0, 0.5], ["Br", "2i", 0.211, 0.7384, 0.6953], ["Br", "2i", 0.2649, 0.2529, 0.5004], ["Br", "2i", 0.2671, 0.749, 0.2881], ["Br", "2i", 0.3798, 0.2607, 0.0636]], "relaxed_in": "r²SCAN+U (U = 1 eV on uranium)", "starting_structure": "a calculated one from the Alexandria database"}, "ground_state": {"method": "r²SCAN+U", "program": "dft", "energy_above_hull_meV_per_atom": 78}, "notes_on_the_results": {"notes": ["By their coarse meshes of k-points, the list's energies can be several meV off.", "The runs in the list of orders had another structure, spin state or filling of the orbitals than the ground state, so their energies don't measure the coupling of its spins.", "The crystal's relaxation began in space group C2/m with 12 atoms in the primitive cell, and didn't keep that symmetry.", "The magnetic order is undecided, since the lowest states are too close to rank with confidence. One of them has opposed spins and no net moment, and the values are for another.", "This is the lowest state found from 14 collinear starts. The list's distances and energies, per U, are from rougher runs with fewer k-points, on the structure to which parallel spins first relaxed. With the two compared states relaxed and with the full k-points, the best other state whose large spins aren't parallel lies 3.8 meV per U higher. The list leaves out further states, from +18.4 up.", "Parallel spins gain 60 meV per U by a distortion that changes the crystal's symmetry, to which an opposed order led, and the comparison allows for that. Much of that gain may come from another filling of the f orbitals, and not from the atoms' moves.", "The electrons with a U may settle in several states, and this is the lowest that a search found in this cell. The orbitals with a U have less symmetry than the starting structure, and the atoms were free to follow. An order of f orbitals can distort a crystal far more here than it really does.", "The ground state's Fermi level lies about 0.2 eV below a gap of about 0.6 eV, with 1 hole between them for every 12 atoms. It is a half-metal, with its gap in the minority spin.", "The crystal comes out as a metal with its U, which suits insulators: a U favours moments, and an order of charges or orbitals that would open a gap can be missed."]}}